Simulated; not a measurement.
{"formula": "AsTeS2", "space_group": "P1", "property": "piezoelectric response", "method": {"name": "r²SCAN+rVV10, from the Berry phases and stresses of strained cells, the Born charges and the vibrations at Γ, at 0 K, with the response to a field in r²SCAN", "program": "dft", "known_error": "In our tests of r²SCAN on three crystals like wurtzite, d₃₃ was 2 to 20% from the measured one, and a soft crystal's coefficients, or those whose electrons' and atoms' parts largely cancel, can be much further off."}, "notes": ["The coefficients are the independent ones of one domain, in Voigt's notation, with x along a and y in the plane of a and b. e is for a held strain, and d for a free crystal.", "The values leave out spin–orbit coupling.", "The remaining notes are on the crystal's structure and ground state.", "Without spin–orbit coupling, a narrow gap in r²SCAN+rVV10 of a compound of Sb, Te, Hg or Tl can be too wide as well as too narrow."], "caution": "Some of these results are doubtful; see the notes after them.", "structure": {"cell": {"a": 4.69, "b": 5.939, "c": 8.719, "alpha": 89.66, "beta": 103.19, "gamma": 80.17}, "sites": [["As", "1a", 0, 0, 0], ["As", "1a", 0.5466, 0.5729, 0.9032], ["Te", "1a", 0.1505, 0.0388, 0.4336], ["Te", "1a", 0.3268, 0.5675, 0.4662], ["S", "1a", 0.1591, 0.5255, 0.7042], ["S", "1a", 0.2487, 0.6364, 0.0786], ["S", "1a", 0.58, 0.9339, 0.8266], ["S", "1a", 0.7599, 0.0536, 0.1997]], "relaxed_in": "r²SCAN+rVV10", "starting_structure": "a calculated one from the Alexandria database"}, "values": {"largest_longitudinal_e_C_per_m2": 0.31, "largest_longitudinal_d_pC_per_N": null, "largest_shear_d_pC_per_N": null, "size_of_hydrostatic_d_pC_per_N": 26.3, "largest_longitudinal_g_mV_m_per_N": null, "largest_thickness_coupling_k2_percent": 7.8, "largest_shear_thickness_coupling_k2_percent": null, "largest_clamped_film_e31f_C_per_m2": 0.47, "largest_harvesting_figure_GPa": 2.1, "e_C_per_m2": {"e11": -0.27, "e12": 0.0, "e13": -0.14, "e14": 0.02, "e15": 0.02, "e16": 0.03, "e21": 0.05, "e22": 0.01, "e23": 0.29, "e24": 0.14, "e25": 0.09, "e26": 0.0, "e31": 0.0, "e32": 0.07, "e33": 0.09, "e34": 0.0, "e35": -0.16, "e36": 0.0}, "d_pC_per_N": null}, "ground_state": {"method": "r²SCAN+rVV10", "program": "dft", "energy_above_hull_meV_per_atom": 63, "magnetic_order": "none"}, "notes_on_the_results": {"notes": ["Elastic constants, with the atoms free and no field: C₁₁ = 13.6, C₁₂ = 2.3, C₁₃ = 1.2, C₂₂ = 34.1, C₂₃ = 4.4, C₃₃ = 26.0, C₄₄ = 3.0, C₅₅ = 6.8 and C₆₆ = 3.4 GPa, among others.", "The longitudinal e is largest in size along (x, y, z) = (−0.68, 0.20, 0.70), at +0.31 C/m². Of that, −0.40 comes from the electrons with the atoms held, and +0.71 from the atoms' shifts.", "A plate's most nearly longitudinal thickness vibration has a coupling k² of up to 7.8%, with the plate's normal along (x, y, z) = (−0.97, 0.00, 0.26). Along it, the static permittivity with the cell held is 7.6, and the stiffness against stretching is 13 GPa. A shear thickness vibration's k² is too unsure to count as a result, since a small error in the forces would change it by more than a quarter.", "In a film that its substrate holds in the plane, the transverse coefficient e₃₁,f, which is the charge on its faces for a stretch in the plane, is up to 0.47 C/m² in size, with the film's normal along (x, y, z) = (0.13, 0.96, −0.24). With that normal, e₃₁,f is +0.47 C/m² for a stretch along (x, y, z) = (0.21, 0.21, 0.95), against −0.02 for one across that. Of the +0.47, −0.18 comes from the electrons with the atoms held, and +0.65 from the atoms' shifts. The harvesting figure e₃₁,f²/ε is up to 2.1 GPa, with the normal along (x, y, z) = (0.10, 0.96, −0.26), where the film's relative permittivity is 11.6.", "The strain coefficients d are too unsure to count one by one, since together they would change by more than a quarter with C₁₁, C₂₂, … C₆₆ each 1 GPa stiffer and the vibrations stiffer by their likely error. Most of that change comes from the elastic constants. So stiffened, the largest longitudinal d would be 28.1 pC/N, a plate's largest voltage coefficient g would be 319 mV m/N and the largest shear coefficient would be 42.8 pC/N. The hydrostatic coefficient, which is the polarisation that an equal pressure on all sides gives, is less sensitive, and is 26.3 pC/N in size.", "Those oversensitive figures came out as follows: the shear k² 9.7%, the largest longitudinal d 60.3 pC/N, a plate's largest g 608.0 mV m/N and the largest shear coefficient 98.2 pC/N.", "The remaining notes are on the crystal's structure and ground state.", "The crystal's relaxation moved far from the starting structure.", "Started from a learned potential's guess instead, DFT relaxes the crystal into another form, with space group P1 and 29.14 Å³ per atom, which is 13 meV per atom lower, and which the energy above the hull doesn't count."]}, "run_times": {"this_property": ["r²SCAN+rVV10 finite-difference Γ-point phonons with their ground state (8 atoms, 108 k-points): 3.4 min on 16 vCPUs (AMD EPYC).", "r²SCAN DFPT permittivity and Born charges with their ground state (8 atoms, 108 k-points, 208-point k-mesh for the density and further k-points of its own for the field's response): 6.5 min on 4 vCPUs (Intel Xeon 6975P-C).", "r²SCAN+rVV10 single point with Berry-phase polarisation, 11 runs (8 atoms, 168 k-points): 65 s to 3.1 min each on 4 vCPUs, summing to 20 min.", "r²SCAN+rVV10 single point with Berry-phase polarisation, 2 runs (8 atoms, 168 k-points): 25 to 32 s each on 16 vCPUs.", "Together these used 2.9 vCPU-hours."]}}